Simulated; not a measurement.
{"formula": "K2NiZr2F12·6H2O", "space_group": "P2_1/c", "property": "orbital make-up of the electronic states", "method": {"name": "r²SCAN+U (U = 2.4 eV on Ni), with Löwdin's projections of the states", "program": "our DFT code", "known_error": "In our tests on eleven compounds of Cr to Ni, VASP's U, which acts on other orbitals than our DFT code's, gave the d states 1 to 9 points more of the valence edge, in one made the lowest empty state another band's, and moved the d states' centre up by up to 0.4 eV and the anion's p down by up to 0.6 in the five where those were compared, while another choice of orbitals often changes a share by 10 to 60% of itself."}, "notes": ["Our DFT code projects the states on free atoms' orbitals, made orthogonal by Löwdin's method, and our own script averages over energy, so counts and shares are approximate.", "A shell's centre is the mean energy of the middle 80% of its filled states, over all its element's atoms, and its marks are the means around their 10% and 90% points. Its count includes its share of the bonds, so a formally empty shell has one too.", "What a shell has below the lowest energy that is counted, as in the 2s bands of N, O and F, is left out, so its count can be short.", "Energies are from the valence-band top, and states are counted down to −12 eV, or −17 for K 3p. A shell may have gaps between its marks, so its centre is a mean and needn't be a level. Weight in a distant band can pull a mark far out, and the centre too.", "The U lowers the filled states of the shell that it acts on and raises the empty ones, so these figures depend on its size.", "The shares of the highest filled and the lowest empty state are means over any states that are degenerate with them. Those within 0.3 eV can differ, since a flatter band nearby can outweigh that state.", "The rest of the states lies in shells that aren't named, such as most elements' outer s, or in no orbital, as between the atoms. Most metals' empty p shells aren't projected on, so their neighbours' counts and shares take in part of that weight.", "The remaining notes are on the crystal's structure and ground state.", "In our tests on five chlorides and bromides, the gap in r²SCAN with a U was up to 1.5 eV too narrow. We have tested no fluoride, whose gap may be several eV too narrow.", "r²SCAN+U can choose the wrong magnetic order, or give one to a crystal that really has none."], "caution": "The crystal's structure or ground state is in some doubt; see the notes after the results.", "values": {"filled_shells": {"K 3p": {"electrons_per_atom": 6.0, "centre_eV": -10.5, "lower_mark_eV": -10.5, "upper_mark_eV": -10.5}, "Ni 3d": {"electrons_per_atom": 8.2, "centre_eV": -1.62, "lower_mark_eV": -4.6, "upper_mark_eV": -0.3}, "Zr 4d": {"electrons_per_atom": 1.5, "centre_eV": -4.06, "lower_mark_eV": -4.9, "upper_mark_eV": -3.1}, "O 2p": {"electrons_per_atom": 5.1, "centre_eV": -3.84, "lower_mark_eV": -7.3, "upper_mark_eV": -1.0}, "H 1s": {"electrons_per_atom": 0.3, "centre_eV": -6.85, "lower_mark_eV": -7.6, "upper_mark_eV": -4.2}, "F 2p": {"electrons_per_atom": 5.6, "centre_eV": -2.93, "lower_mark_eV": -4.5, "upper_mark_eV": -2.0}}, "shares_within_0.3_eV_of_the_valence_band_top_percent": {"O 2p": 56, "Ni 3d": 40, "F 2p": 2, "the rest": 3}, "shares_within_0.3_eV_of_the_conduction_band_bottom_percent": {"Ni 3d": 86, "O 2p": 9, "H 1s": 1, "the rest": 4}, "shares_of_the_highest_filled_state_percent": {"O 2p": 65, "Ni 3d": 31, "F 2p": 1, "the rest": 2}, "shares_of_the_lowest_empty_state_percent": {"Ni 3d": 85, "O 2p": 8, "H 1s": 1, "the rest": 5}, "other_spins_edge_below_the_valence_band_top_eV": 0.28, "other_spins_edge_above_the_conduction_band_bottom_eV": 0.48, "top_and_bottom_have_opposite_spins": true}, "structure": {"cell": {"a": 6.549, "b": 9.956, "c": 12.871, "beta": 113.65}, "sites": [["K", "4e", 0.3805, 0.2202, 0.4154], ["Ni", "2a", 0, 0, 0], ["Zr", "4e", 0.1879, 0.0147, 0.6479], ["O", "4e", 0.0841, 0.6172, 0.644], ["O", "4e", 0.1827, 0.6262, 0.4402], ["O", "4e", 0.2829, 0.1152, 0.0717], ["H", "4e", 0.0818, 0.6938, 0.3907], ["H", "4e", 0.1147, 0.5695, 0.7148], ["H", "4e", 0.1916, 0.6906, 0.66], ["H", "4e", 0.2375, 0.5734, 0.3926], ["H", "4e", 0.2672, 0.1814, 0.1242], ["H", "4e", 0.4141, 0.0613, 0.1167], ["F", "4e", 0.0324, 0.6166, 0.0054], ["F", "4e", 0.0782, 0.0328, 0.3176], ["F", "4e", 0.1568, 0.2126, 0.6901], ["F", "4e", 0.3489, 0.665, 0.1936], ["F", "4e", 0.3589, 0.0277, 0.8238], ["F", "4e", 0.4278, 0.0699, 0.6002]], "relaxed_in": "r²SCAN+U (U = 2.4 eV on Ni)", "starting_structure": "a measured one from the Crystallography Open Database"}, "ground_state": {"method": "r²SCAN+U", "program": "our DFT code", "energy_above_hull_meV_per_atom": 0, "magnetic_order": "ferromagnetic", "kind_of_order_is_decided_in_this_method": false}, "notes_on_the_results": {"notes": ["The highest energy at which K 3p holds most of the states is −10.44 eV, and the next band begins 2.60 eV above that.", "The remaining notes are on the crystal's structure and ground state.", "The magnetic order is undecided, since the lowest states are too close to rank with confidence."]}, "run_times": {"this_property": ["Our DFT code, r²SCAN+U single point with density of states (70 atoms, 36 k-points, 270-point k-mesh for the density of states, spin-polarised): 6.8 min on 16 vCPUs (AMD EPYC)."]}}